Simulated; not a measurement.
{"formula": "InICl2", "space_group": "C2/m", "property": "band gap", "method": {"name": "HSE06, without phonons or spin–orbit coupling, but for the values that name the coupling", "program": "dft", "known_error": "In our tests on 31 oxides and halides of Zn, Cd, Ga, In, Ge, Sn or Sb, HSE06's gap was nearly always narrower than the measured one, by 0.55 eV on average."}, "notes": ["HSE06's band edges were sought on its k-mesh, at points where the ground state's bands lie at or near their edges, and where its own levels pointed to a narrower gap. So a place that symmetry doesn't fix is usually taken from those bands, and is only rough.", "The change that spin–orbit coupling makes to the gap is from HSE06 made self-consistent with it.", "Coordinates of k are in the reciprocal axes of the conventional cell."], "structure": {"cell": {"a": 6.423, "b": 12.177, "c": 6.425, "beta": 101.76}, "sites": [["In", "4g", 0, 0.1666, 0], ["I", "4i", 0.2229, 0, 0.2738], ["Cl", "8j", 0.2199, 0.3148, 0.2285]], "relaxed_in": "r²SCAN+rVV10", "starting_structure": "a calculated one from the Open Quantum Materials Database"}, "values": {"band_gap_eV": 3.37, "gap_type": "indirect", "valence_top_at": "zone-boundary point k = (0, 1, 0)", "conduction_bottom_at": "near k = (0.56, 0, −0.4)", "least_direct_gap_eV": 3.56, "least_direct_gap_at": "near k = (0.6, 0, −0.4)", "band_gap_with_spin_orbit_eV": 3.17, "least_direct_gap_with_spin_orbit_eV": 3.36}, "ground_state": {"method": "r²SCAN+rVV10", "program": "dft", "energy_above_hull_meV_per_atom": 2, "band_gap_eV": 2.8, "band_gap_with_spin_orbit_eV": 2.6, "magnetic_order": "none"}, "run_times": {"this_property": ["HSE06 single point with band energies, 2 runs (8 atoms): 17 s (3×3×3 k-mesh, bands at 3 k-points) and 24 s (36 k-points, bands at 7 k-points) on 16 vCPUs (Intel Xeon).", "HSE06+SOC single point with band energies (8 atoms, 3×3×3 k-mesh, bands at 3 k-points): 94 s on 16 vCPUs (Intel Xeon).", "Together these used 36 vCPU-minutes."]}}